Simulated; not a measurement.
{"formula": "KYb2F7", "space_group": "Cmmm", "property": "band gap and magnetic moments under pressure", "method": {"name": "r²SCAN, from cells of slightly less and more volume with the shape and atoms relaxed, at 0 K", "program": "dft", "known_error": "In our tests of r²SCAN on nine mostly stiff crystals without moments, the gap's dE/d ln V was on average 1.0 eV from the measured one and its dE/dP 7 meV per GPa, though a soft crystal's error per GPa can be many times that, and those tests say nothing of a magnet's slopes."}, "notes": ["The slopes leave out spin–orbit coupling, which can change them.", "The remaining notes are on the crystal's structure and ground state.", "A real form can lie above another if it is made at high pressure or temperature. DFT can also misrank two forms, as r²SCAN puts rutile above anatase, and hcp Co above bcc.", "r²SCAN binds trivalent Yb too weakly, by about 0.6 eV for each Yb atom beyond its usual error, and divalent YbCl₂ by 0.4, in our tests against measurement. It also puts Yb's filled 4f levels too high, which narrows the gap of a compound of divalent Yb or closes it.", "Beside the open 4f shell of trivalent Ce, Eu or Yb, the gap in r²SCAN usually opens at the 4f levels, and was 4 to 8 times too narrow in our tests on five oxides.", "With spin–orbit coupling a gap in r²SCAN is usually too narrow, so it needn't be nearer the real one than the gap without.", "r²SCAN can choose the wrong magnetic order, or give one to a crystal that really has none."], "caution": "Some of these results are doubtful; see the notes after them.", "values": {"gap_slope_with_pressure_meV_per_GPa": 2.2, "gap_slope_with_log_volume_eV": -0.14, "least_direct_gap_slope_with_log_volume_eV": -0.13, "log_moment_slope_with_log_volume": 0.0, "hydrostatic_bulk_modulus_GPa": 62.3}, "structure": {"cell": {"a": 6.891, "b": 11.078, "c": 4.264}, "sites": [["K", "2a", 0, 0, 0], ["Yb", "4j", 0, 0.306, 0.5], ["F", "2c", 0.5, 0, 0.5], ["F", "4i", 0, 0.2907, 0], ["F", "8q", 0.1889, 0.1433, 0.5]], "relaxed_in": "r²SCAN", "starting_structure": "a measured one from the Crystallography Open Database"}, "ground_state": {"method": "r²SCAN", "program": "dft", "energy_above_hull_meV_per_atom": 44, "band_gap_eV": 1.01, "band_gap_with_spin_orbit_eV": 0.84, "magnetic_order": "ferromagnetic", "kind_of_order_is_decided_in_this_method": false}, "notes_on_the_results": {"notes": ["With 2% less and more volume (steps of 0.02 in ln V), and the shape and atoms relaxed, in the same magnetic order, the pressure changes by +1.29 and −1.20 GPa, which is a bulk modulus of 62.3 GPa. Each 1% of volume changes a by 0.24%, b by 0.49% and c by 0.27%.", "The r²SCAN gap changes by +3 meV when squeezed and by −3 meV when stretched, so dE/d ln V is −0.14 eV and dE/dP is 2.2 meV per GPa.", "The least direct gap changes by +3 meV when squeezed and by −3 meV when stretched, so its dE/d ln V is −0.13 eV and its dE/dP is 2.1 meV per GPa.", "The integral of the spin density's size, which is 0.21 μB per atom, changes by 0.00% when squeezed and by +0.01% when stretched, so d ln m/d ln V is 0.00. The net moment doesn't change.", "Its elastic constants didn't settle whether the structure is mechanically stable, and these results are for it with its symmetry kept.", "A slope of under 1 eV in the volume is within the method's error, so even its sign is unsure.", "The remaining notes are on the crystal's structure and ground state.", "The crystal's relaxation began in space group P2 with 10 atoms in the primitive cell, and ended within 0.03 Å of the higher symmetry of space group Cmmm.", "The crystal lies 44 meV per atom above another structure of this formula, one built by analogy with a form of KTm₂F₇, in space group C2/m.", "The magnetic order is undecided, since the lowest states are too close to rank with confidence."]}, "run_times": {"this_property": ["r²SCAN relaxation in a fixed cell, 7 runs (10 atoms, 240 k-points, spin-polarised): from 99 s (1 step) to 7.2 min (9 steps) on 16 vCPUs (AMD EPYC), summing to 29 min.", "r²SCAN single point with band energies, 3 runs (10 atoms, 240 k-points, bands at 73 k-points, spin-polarised): 29 to 35 s each on 16 vCPUs (AMD EPYC), summing to 98 s.", "Together these used 8.2 vCPU-hours."]}}